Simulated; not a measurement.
{"formula": "HgCr2S4", "space_group": "Fd-3m", "property": "the gap and the moments in a hybrid functional", "method": {"name": "a hybrid functional, starting from the crystal as relaxed in r²SCAN", "program": "dft", "settings": {"hybrid": "r2SCAN0"}, "run_in": "r²SCAN0", "as_run": ["The DFT code calculated the crystal as relaxed in r²SCAN, with no atom moved and in its magnetic order, in r²SCAN0, which has 25% exact exchange at every range, with the rest of exchange and correlation from r²SCAN."], "in_general": "Bands and any moments are made self-consistent in the hybrid from the ground state's magnetic order, with atoms held and without spin–orbit coupling. The less a crystal screens, the more exact exchange it needs. In our tests against 125 nonmagnetic solids' measured gaps, HSE06 was mostly nearer where PBE0 gave under 5 eV, which averaged 0.5 too wide. PBE0 was nearer above. Beyond 6.5 eV both fell short. The DFT code gives the levels and the moments, and our own scripts find the band edges among them."}, "notes": ["The DFT code calculated the crystal as relaxed in r²SCAN, with no atom moved and in its magnetic order, in r²SCAN0, which has 25% exact exchange at every range, with the rest of exchange and correlation from r²SCAN."], "structure": {"origin_choice": 2, "cell": {"a": 10.295}, "sites": [["Hg", "8a", 0.125, 0.125, 0.125], ["Cr", "16d", 0.5, 0.5, 0.5], ["S", "32e", 0.2658, 0.2658, 0.2658]], "relaxed_in": "r²SCAN", "starting_structure": "a calculated one from the Materials Project"}, "values": {"band_gap_by_r²SCAN0_in_eV": 1.93}, "notes_on_the_results": {"notes": ["Band gap (r²SCAN0): 1.93 eV, from the top of the valence bands at Γ in the majority spin to the bottom of the conduction bands at Γ in the other. The least direct gap within one spin is 2.09 eV, at Γ. r²SCAN's own gap is 0.42 eV, from a point near k = (0.22, 0.22, 0) to Γ, and its least direct gap within one spin is 0.50 eV. Here k is in the reciprocal axes of the conventional cell.", "Moments in r²SCAN0: Cr 2.89 (2.80 before) μB, with a net moment of 6.00 μB per formula unit."]}, "run_times": {"this_calculation": ["r²SCAN0 single point (14 atoms, 3×3×3 k-mesh, spin-polarised): 23 s on 16 vCPUs (Intel Xeon).", "r²SCAN0 single point with band energies (14 atoms, 3×3×3 k-mesh, bands at 4 k-points, spin-polarised): 42 s on 16 vCPUs (AMD EPYC).", "Together these used 17 vCPU-minutes."]}}